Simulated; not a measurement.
{"property": "capture of carriers at a defect's level", "host": "monoclinic HfO₂", "formula": "HfO2", "space_group": "P2_1/c", "defect": "Sc on a site of Hf", "symbol": "Sc_Hf", "level": "(0/-1)", "series": ["Capture at the levels of Sc_Hf in monoclinic HfO₂", "Capture at the (0/-1) level of Sc_Hf in monoclinic HfO₂, alone and with a neighbouring defect", "Capture at the (0/-1) level of defects on a site of Hf in monoclinic HfO₂", "Capture at the (0/-1) level of Sc on a cation's site, in several hosts"], "method": "Every value is calculated by DFT, and not measured, in our plane-wave PAW DFT code. Each is under its method's name: the screened hybrid HSE06; DD-r²SCAN, which is r²SCAN with a share of 1/ε∞ = 0.22 of unscreened exact exchange; the middle-range hybrid HISS; or plain r²SCAN, whose gap is too narrow. The cell has 144 sites, on r²SCAN's lattice, with one mean-value k-point and smooth cutoffs centred on 510 eV (HSE06 and HISS) and 540 eV (DD-r²SCAN and r²SCAN). Each charge's start came from a search of many sites, shapes and spins in r²SCAN and HSE06, on an earlier build. HSE06 relaxed those starts. To find two states that a downhill path joins, one charge's structure is then given the other charge and relaxed. Each method relaxed both states at those spins, and followed each along the line through the minima, with closed shells kept unpolarised. Lower electronic states were searched for at both minima's structures, and not at the other points. The points take a looser SCF tolerance than the default, which moved a test's energy by under 0.2 meV. Where the carrier leaves its orbital on the defect, the difference of the two curves is extended as a straight line. Levels have Kumagai and Oba's correction (Phys. Rev. B 89, 195205), and count from that method's own band edges. The ions beyond the cell are added, as a second vibration that a point charge displaces, to the relaxation energies, Huang–Rhys factors, light, barriers and cross-sections. Cross-sections follow Alkauskas, Yan and Van de Walle (Phys. Rev. B 90, 075202), on each method's anharmonic curves. All take HSE06's electron–phonon coupling with the bands within 26 meV of the edge, uncorrected for the cell's charge, and a point charge's Sommerfeld factor at HSE06's harmonic mean mass. That analysis is by our own code. There is no spin–orbit coupling, dispersion term, vibrational entropy or narrowing of the gap by vibrations.", "lab_check": {"result": "This kind missed most of the marks that were set before it was compared with measurements. Only its levels passed. The figures are HSE06's, mostly for Si, Ge and GaN, and no gate oxide or silicon nitride was checked.", "levels": "Passed in HSE06 and DD-r²SCAN, and missed in the other two. 55 of 57 were found, and missed by 0.13 eV on average (10% of the gap), and by up to 0.67. DD-r²SCAN's missed by 0.13, HISS's by 0.18 and r²SCAN's by 0.28. Differences within a host missed by 0.14 eV, which is 90% of their mean size, though those over 0.2 eV had the right sign in 93% of pairs. The only three in oxides (Ga₂O₃ and ZnO) were all about 0.4 eV too shallow (34 to 71% of their depth). HSE06's gaps of GaN and AlN are 8% too narrow, and the other hybrids' 5 to 16% too wide. Oxides' gaps may be further off.", "relaxation_energies": "Missed. 20 were too large by 0.17 eV on average (53% of the measured mean), as an offset and not a factor, and the other hybrids' were larger still. In GaN about 0.07 eV of that comes from how the measured ones are defined. Changes within a host were good to 28%, and those over 0.1 eV had the right sign in 96% of pairs. Ten phonon energies were 37% too low, largely as they leave out the ions beyond the cell.", "light": "Missed. All 16 energies were too low, by 0.45 eV on average (17%; DD-r²SCAN's missed by 12% and HISS's by 11%) and by up to 1.3 in ZnO, though changes over 0.2 eV within a host all had the right sign. Ten widths in GaN were within 11% on average, but their order was unreliable.", "cross_sections": "Missed badly. 30 of 44 got a value. The 16 that release under three times their relaxation energy were off by a median factor of 10, and by up to 10⁵. The other 14 were off by a median factor of about 6,000, and by up to 10¹⁰ or more, nearly all too low, as were all 7 at attractive centres.", "barriers": "Missed. The cross-sections' own had a value for only 11, which missed by 0.02 eV on average, or as much as their size. Of the 16 classical barriers on the curves, 8 were under 0.1 eV, and the rest were 0.12 to 2.3 eV. So a high barrier or a small cross-section here doesn't show that the real capture is slow."}, "known_error": "A random sample, of 69 levels of 25 defects, was repeated in HSE06 in a cell about twice as large, at one k-point. In gaps over 2 eV the levels moved by 0.3% of the gap on average, the relaxation energies by 1.5% of their mean and the barriers by 5% of theirs. In narrower gaps those were 1.3%, 7% and 27%, the last mostly in a few cases. Cross-sections typically moved under twofold, but at worst by over 10⁵ (in Ge). By the later, fuller set of those repeats, about one in nine distances between the minima, and one in seven Huang–Rhys factors, moved by 10% or more. Searching 26 crossings in all coordinates changed their barriers by about 20% of their mean, and lowered 5 by over 0.1 eV. In a small cell, VASP's HSE06 repeated 172 sums of the two relaxation energies to 0.3% of their mean in the wider gaps, and to 0.5% in the narrower. In one more it ended in another electronic state, and was 55% higher. A barrier that rests on an extended curve is rough. Searching 61 defects again, with three times the random moves, found a lower state at 7 of their 183 stable charges (4%).", "definitions": "Q is the mass-weighted distance along the straight line from the higher charge's minimum (x = 0) to the lower's (x = 1). A charge's relaxation energy is its energy at the other's structure above its own minimum. Its phonon energy is from the cell's curvature along Q about that minimum, and its Huang–Rhys factor counts the phonons in its relaxation. A barrier on the curves is the least classical energy at which the two states meet, with the carrier at its band's edge. Tunnelling or a crossing off the line can make a real activation energy far lower, and a repulsive centre's field adds to it. Marcus's is (released − λ)²/4λ, for the mean relaxation energy λ, where the two are within twofold. A capture is inverted if it releases more than the final charge's relaxation energy. Light's energies are vertical ones, between the level and that band's edge. They're given where they lie in the gap and both charges keep the carrier on the defect, and don't show that it glows. A width is at half height, for a Gaussian. It takes one vibration along the line for all those in the cell, and so is narrower than they would give wherever soft and stiff ones both take part. A cross-section is for direct capture by many phonons alone, into one final structure, and is the coefficient over √(3kT/m), with the density-of-states mass. It leaves out capture through excited or hydrogen-like states, other vibrations, Auger capture and light, so a real one can be far larger. The carrier is taken to be in its band, though many oxides trap holes by themselves. A host's atom between the sites, with an empty site beside it, has sometimes just swung aside by about 1 Å, with its bonds whole. A small v is a vacancy.", "notes_with_values_in_HSE06_unless_they_name_another_method": ["In this host HSE06 traps a hole with no defect, about 0.11 eV from its band's edge. So a defect binds one only by as much as its level is deeper than that.", "Some of these results are doubtful; see the notes after them."], "band_gap_eV": {"HSE06": 5.72, "DD-r²SCAN": 6.58, "HISS": 6.58, "r²SCAN": 4.59}, "level_above_valence_band_eV": {"HSE06": 0.58, "DD-r²SCAN": 1.07, "HISS": 1.11}, "distance_between_the_minima_u½Å": {"HSE06": 2.96, "DD-r²SCAN": 3.1, "HISS": 3.19}, "longest_move_of_an_atom_Å": {"HSE06": 0.15, "DD-r²SCAN": 0.16, "HISS": 0.17}, "part_of_each_relaxation_energy_from_ions_beyond_the_cell_eV": 0.28, "states": [{"charge": 0, "net_spin_μB": 1, "structure_in_HSE06": "One Sc lies on a 7-fold site of Hf, with 7 O at 2.05 to 2.33 Å.", "relaxation_is_a_rough_one_from_an_extended_curve_in": "HSE06, DD-r²SCAN and HISS", "relaxation_energy_eV": {"HSE06": 1.03, "DD-r²SCAN": 1.11, "HISS": 1.36}, "phonon_energy_meV": {"HSE06": 28, "DD-r²SCAN": 29, "HISS": 30}, "Huang_Rhys_factor": {"HSE06": 30.0, "DD-r²SCAN": 32.0, "HISS": 39.0}}, {"charge": -1, "net_spin_μB": 0, "structure_in_HSE06": "One Sc lies on a 7-fold site of Hf, with 7 O at 2.06 to 2.32 Å.", "relaxation_energy_eV": {"HSE06": 1.27, "DD-r²SCAN": 1.37, "HISS": 1.47}, "phonon_energy_meV": {"HSE06": 32, "DD-r²SCAN": 32, "HISS": 32}, "Huang_Rhys_factor": {"HSE06": 35.0, "DD-r²SCAN": 37.0, "HISS": 40.0}}], "electron_capture": {"reaction": "Sc_Hf(0) + e⁻ → Sc_Hf(-1)", "centre": "neutral", "energy_released_eV": {"HSE06": 5.14, "DD-r²SCAN": 5.51, "HISS": 5.46}, "barrier_on_the_curves_eV": {"HSE06": "over 2.5", "DD-r²SCAN": "over 2.5", "HISS": "over 2.5"}, "Marcus's_barrier_eV": {"HSE06": "over 2.5", "DD-r²SCAN": "over 2.5", "HISS": "over 2.5"}, "emitted_light_eV": {"HSE06": 3.87, "DD-r²SCAN": 4.14, "HISS": 4.0}, "its_width_at_0_K_eV": {"HSE06": 0.55, "DD-r²SCAN": 0.56, "HISS": 0.57}, "doubts_on_the_cross_section": "In HSE06 the capture releases over three times its relaxation energy, where one vibration gives far too little, and other routes usually take over.", "direct_multiphonon_cross_section_at_300_K_cm²": {"HSE06": "under 1e-24", "DD-r²SCAN": "under 1e-24", "HISS": "under 1e-24"}, "in_HSE06": {"coupling_eV_per_u½Å": 0.0051, "coupling_taken_at": "Sc_Hf(0)", "Sommerfeld_factor_at_300_K": 1.0}}, "hole_capture": {"reaction": "Sc_Hf(-1) + h⁺ → Sc_Hf(0)", "centre": "attractive", "energy_released_eV": {"HSE06": 0.58, "DD-r²SCAN": 1.07, "HISS": 1.11}, "barrier_rests_on_an_extended_curve_in": "HSE06, DD-r²SCAN and HISS", "barrier_on_the_curves_eV": {"HSE06": 0.06, "DD-r²SCAN": 0.0, "HISS": 0.01}, "Marcus's_barrier_eV": {"HSE06": 0.07, "DD-r²SCAN": 0.01, "HISS": 0.02}, "absorbed_light_that_frees_the_carrier_eV": {"HSE06": 1.85, "DD-r²SCAN": 2.44, "HISS": 2.58}, "doubts_on_the_cross_section": "A value over 1.4e-14 cm² passes what s-wave scattering allows at 300 K, so it only shows that the capture is very fast.", "direct_multiphonon_cross_section_at_300_K_cm²": {"HSE06": 3.2e-13, "DD-r²SCAN": 2.9e-12, "HISS": 1.6e-12}, "its_range_among_the_hybrids_in_decades": 1.0, "in_HSE06": {"coupling_eV_per_u½Å": 0.07, "coupling_taken_at": "Sc_Hf(0)", "Sommerfeld_factor_at_300_K": 15.0, "coefficient_at_300_K_cm³_per_s": 2.1e-06, "cross_section_cm²": {"150 K": 4e-13, "450 K": 2.8e-13}, "its_activation_energy_near_300_K_eV": -0.01}}, "agreement_between_methods": {"the_level_lies": {"in the gap's lower half": "HSE06, DD-r²SCAN and HISS"}, "the_lower_barrier_on_the_curves_is": {"the hole's": "HSE06, DD-r²SCAN and HISS"}, "the_electron's_capture_is": {"inverted": "HSE06, DD-r²SCAN and HISS"}, "the_hole's_capture_is": {"not inverted": "HSE06, DD-r²SCAN and HISS"}, "range_of_λ_among_the_hybrids_as_percent_of_its_mean": 21}, "atoms_in_HSE06": {"orbital_that_takes_the_carrier": "By Löwdin's projections at x = 0.5 and one k-point, which can make like atoms differ, it has 57% on O6 (mostly p), 7% on O8 (mostly p), 6% on O9 (mostly p) and 6% on O1 (mostly p), and 5% on the half of the atoms that is furthest from the defect.", "bonds_and_near_distances_that_change_most_Å_from_0_to_-1": ["Hf1–O6 2.233 → 2.094", "O4–Sc1 2.146 → 2.276", "O6–Sc1 2.185 → 2.058", "O6–Hf2 2.144 → 2.017", "O10–Hf2 2.177 → 2.275", "O11–Hf2 2.086 → 2.180"], "columns": "atom | place at x = 0, in Å from the defect's middle | move to x = 1, in Å | moments at x = 0 and 1, in μB | Bader charges likewise", "nearest_atoms": ["Sc1 | 0.00 0.00 0.00 | -0.08 0.10 0.05 | 0.00 0.00 | 2.18 2.18", "O1 | -1.80 -0.95 -0.20 | -0.01 -0.03 -0.03 | 0.03 0.00 | -1.34 -1.35", "O2 | 0.62 -1.40 1.49 | -0.02 0.02 0.01 | 0.00 0.00 | -1.41 -1.41", "O3 | -0.82 0.80 -1.81 | 0.00 -0.03 -0.04 | 0.03 0.00 | -1.34 -1.35", "O4 | 1.05 -1.47 -1.15 | 0.00 0.00 0.00 | 0.00 0.00 | -1.40 -1.40", "O5 | 1.54 1.23 -0.94 | -0.01 0.01 0.00 | 0.00 0.00 | -1.41 -1.41", "O6 | -1.30 1.57 0.78 | 0.07 0.06 0.01 | 0.77 0.00 | -0.85 -1.36", "O7 | 1.05 1.18 1.71 | 0.06 0.00 0.01 | 0.00 0.00 | -1.41 -1.41", "Hf1 | -0.46 2.30 2.72 | -0.03 -0.05 -0.07 | 0.00 0.00 | 2.77 2.76", "O8 | -1.66 0.77 3.33 | -0.01 -0.01 0.07 | 0.05 0.00 | -1.34 -1.36", "Hf2 | -3.07 2.75 0.50 | 0.14 -0.06 0.01 | 0.00 0.00 | 2.75 2.76", "O9 | -1.75 4.12 -0.23 | -0.03 0.10 0.01 | 0.05 0.00 | -1.34 -1.36", "O10 | -4.11 3.76 -1.13 | 0.02 -0.02 -0.01 | 0.00 0.00 | -1.41 -1.41", "O11 | -4.55 3.84 1.48 | 0.03 -0.02 0.00 | 0.00 0.00 | -1.40 -1.41"]}, "curves_in_HSE06": {"columns": "x | Q in u½Å | the cell's energy in eV above its own minimum, of Sc_Hf(0) | of Sc_Hf(-1). Brackets mark a point that the curve leaves out, as one charge's electrons are changing their state there or before it, and a dash one that wasn't obtained.", "points": ["-1.71 | -5.05 | 2.604 | 6.706", "-1.26 | -3.73 | 1.403 | 4.753", "-0.83 | -2.47 | 0.606 | 3.187", "-0.43 | -1.26 | 0.156 | 1.969", "0.00 | 0.00 | 0.000 | 0.989", "0.25 | 0.74 | 0.049 | 0.565", "0.50 | 1.48 | 0.181 | 0.255", "0.75 | 2.22 | (0.339) | 0.065", "1.00 | 2.96 | (0.418) | 0.000", "1.37 | 4.05 | (0.575) | 0.148", "1.74 | 5.14 | (1.017) | 0.612", "2.11 | 6.23 | (1.790) | 1.413", "2.48 | 7.33 | – | 2.615"]}, "host_crystal": {"primitive_cell_Å": ["5.1136 0.0000 -0.0068", "0.0000 5.1816 0.0000", "-0.8647 0.0000 5.2237"], "supercell_matrix": [[-1, 2, -1], [1, 2, 1], [2, -1, -1]], "nearest_image_Å": 12.4, "means_over_directions_in_r²SCAN": {"optical_permittivity": 4.55, "static_permittivity": 17.6, "mean_longitudinal_optical_phonon_meV": 83}, "masses_of_one_band_and_valley_in_HSE06": {"electron": {"density_of_states": 1.6, "harmonic_mean": 1.3}, "hole": {"density_of_states": 3.1, "harmonic_mean": 2.7}}}, "notes_on_the_results": {"notes_with_values_in_HSE06_unless_they_name_another_method": ["The search for starts, in HSE06 or r²SCAN, met a state well under its own lowest Sc_Hf(0), at this charge or another, in which the host had rearranged further or another defect had formed. That state wasn't taken as a start.", "In r²SCAN a carrier spread over the cell on relaxing, so there are no values."]}, "run_times": ["HSE06 relaxation and search for lower electronic states in our DFT code, 3 runs (144 atoms): 27 to 47 s each on one H100.", "HSE06 in our DFT code: both charges' relaxations, the points of both curves, and the searches for lower electronic states (144 atoms): 257 s on one H100.", "HSE06 relaxation of the perfect supercell, and band edges in the primitive cell, in our DFT code (144 atoms): 19 s on one H200.", "HSE06 electron–phonon couplings with the band edges in our DFT code (144 atoms): 129 s on one H100.", "DD-r²SCAN in our DFT code: both charges' relaxations, the points of both curves, and the searches for lower electronic states (144 atoms): 290 s on one H100.", "DD-r²SCAN relaxation of the perfect supercell, and band edges in the primitive cell, in our DFT code (144 atoms): 17 s on one H200.", "HISS in our DFT code: both charges' relaxations, the points of both curves, and the searches for lower electronic states (144 atoms): 322 s on one H100.", "HISS relaxation of the perfect supercell, and band edges in the primitive cell, in our DFT code (144 atoms): 49 s on one H200.", "r²SCAN in our DFT code: both charges' relaxations, the points of both curves, and the searches for lower electronic states (144 atoms): 1,426 s on 32 vCPUs (AMD EPYC 9755).", "r²SCAN relaxation of the perfect supercell, and band edges in the primitive cell, in our DFT code (144 atoms): 20 s on 32 vCPUs (AMD EPYC)."]}